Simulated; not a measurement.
{"formula": "CaMg3Ge2", "space_group": "C2/m", "property": "band gap", "method": {"name": "HSE06, without phonons or spin–orbit coupling", "program": "dft", "known_error": "In our tests HSE06 closed several narrow gaps, of up to 0.3 eV, and an optical one of 0.75 eV. A zero can also be false where the real crystal has a lower symmetry."}, "structure": {"cell": {"a": 17.786, "b": 4.281, "c": 10.83, "beta": 104.06}, "sites": [["Ca", "2a", 0, 0, 0], ["Ca", "4i", 0.1512, 0, 0.6991], ["Mg", "2d", 0, 0.5, 0.5], ["Mg", "4i", 0.0418, 0, 0.3395], ["Mg", "4i", 0.2149, 0, 0.3928], ["Mg", "4i", 0.3223, 0, 0.0287], ["Mg", "4i", 0.3781, 0, 0.7901], ["Ge", "4i", 0.1968, 0, 0.1367], ["Ge", "4i", 0.358, 0, 0.5302], ["Ge", "4i", 0.4634, 0, 0.2047]], "relaxed_in": "r²SCAN", "starting_structure": "a calculated one from the Alexandria database"}, "values": {"band_gap_eV": 0.0}, "ground_state": {"method": "r²SCAN", "program": "dft", "energy_above_hull_meV_per_atom": 101, "band_gap_eV": 0.0, "magnetic_order": "none"}, "run_times": {"this_property": ["HSE06 single point with band energies (18 atoms, 60 k-points, bands at 10 k-points): 50 s on 32 vCPUs (AMD EPYC)."]}}